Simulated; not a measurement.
{"formula": "BaTi4O9", "space_group": "Pmmn", "property": "the electronic and static permittivities, Born charges and optical vibrations at Γ", "method": {"name": "a repeat of the dielectric response, starting from the crystal as relaxed in r²SCAN", "program": "VASP 6.6.1", "run_in": "r²SCAN", "the_first_calculation_was_run_in": "r²SCAN", "as_run": ["VASP calculated the response to a field from finite fields, and the vibrations at Γ from displacements in r²SCAN, for the crystal as our DFT code relaxed it."], "by_quantity": ["birefringence: r²SCAN, of the electrons alone, at long wavelengths; in size", "refractive index: r²SCAN, of the electrons alone, at long wavelengths"], "the_first_calculation_in_general": "Perturbation theory gives the electronic permittivity and, except in most magnets, the Born charges. Where it can't take the ground state's functional, another stands in. Harmonic vibrations give the ions' part. Against measurements, r²SCAN's electronic permittivity was typically 5% off (HSE06's 2%), at worst 31% high or 66% low, and the top frequency 3%. Across 120 crystals, r²SCAN's static permittivity was typically 4% off below 20, and 21% above. Our DFT code gives the electrons' response and force constants. A repeat uses VASP. Our own scripts take slopes where runs give only forces or Berry phases, impose symmetry and sum rules, find the modes, and apply Gonze and Lee's formulas.", "caveats": ["VASP's response to a field is on a fixed k-mesh, and unlike our DFT code's has no test of its own error."]}, "notes": ["VASP calculated the response to a field from finite fields, and the vibrations at Γ from displacements in r²SCAN, for the crystal as our DFT code relaxed it.", "VASP's response to a field is on a fixed k-mesh, and unlike our DFT code's has no test of its own error. We set its finite fields up to 2.5 times as strong as those from which VASP warns of tunnelling."], "structure": {"origin_choice": 2, "cell": {"a": 3.786, "b": 14.571, "c": 6.323}, "sites": [["Ba", "2a", 0.25, 0.25, 0.2118], ["Ti", "4e", 0.25, 0.538, 0.695], ["Ti", "4e", 0.25, 0.6284, 0.248], ["O", "2b", 0.25, 0.75, 0.1604], ["O", "4e", 0.25, 0.0104, 0.3485], ["O", "4e", 0.25, 0.0994, 0.7593], ["O", "4e", 0.25, 0.5956, 0.938], ["O", "4e", 0.25, 0.6511, 0.5431]], "relaxed_in": "r²SCAN", "starting_structure": "a calculated one from the Materials Project"}, "values": {"electronic_permittivity": 5.19, "static_permittivity": 46.6, "refractive_index": 2.278, "birefringence": 0.069, "lowest_optical_vibration_at_Γ_in_cm⁻¹": 48, "highest_vibration_at_Γ_without_the_longitudinal_shift_in_cm⁻¹": 880, "highest_vibration_at_Γ_with_the_longitudinal_shift_in_cm⁻¹": 946}, "notes_on_the_results": {"notes": ["Electronic permittivity ε∞, with the ions held: 5.23 along a, 5.01 along b and 5.32 along c, with a mean of 5.19. Well below the gap and above the vibrations, the mean gives a refractive index of 2.278, and the birefringence is 0.069.", "Born charges in e, as means over directions, with their range over an element's sites: Ba +2.91, Ti +5.00 to +6.30, O −3.15 to −2.66.", "Static permittivity, with the ions free and the cell held: 58.5 along a, 36.8 along b and 44.4 along c, with a mean of 46.6. Of the 41.4 that the ions add to the mean, 6.57 comes from the vibration at 132 cm⁻¹ (kinetic energy 69% Ti and 30% O), 5.41 from that at 66 cm⁻¹ (69% Ba, 18% O and 13% Ti) and 4.80 from that at 269 cm⁻¹ (53% O and 46% Ti). The lowest vibration that adds 0.1 or more is at 58 cm⁻¹ (40% Ti, 40% O and 20% Ba), and adds 2.31. The polar vibrations' mean frequency, weighted by what each adds and taken over inverse squares, is 101 cm⁻¹.", "Optical vibrations at Γ, without the longitudinal shift, run from 48 to 880 cm⁻¹, and number 81. The lowest one's kinetic energy is 92% Ba, and the highest one's 89% O and 11% Ti. With the field that a long polar wave brings, the highest frequency in any direction is 946 cm⁻¹, and that vibration's kinetic energy is 80% O and 20% Ti."]}, "run_times": {"this_calculation": ["VASP, r²SCAN finite-field permittivity and Born charges with their ground state (28 atoms, 48 k-points): 8.1 h on 16 vCPUs (AMD EPYC).", "VASP, r²SCAN forces in one displaced cell for Γ phonons, 30 runs (28 atoms, 24 k-points): 2.8 to 12 min each on 16 vCPUs, summing to 2.2 h.", "Together these used 165 vCPU-hours."]}}